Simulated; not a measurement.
{"formula": "HfTi2NiIr2Al3", "space_group": "Amm2", "property": "plasma frequency and Fermi velocity", "method": {"name": "r²SCAN", "program": "The DFT code and BoltzTraP2 26.3.1", "known_error": "In our tests on 28 metals, its plasma frequencies missed the measured ones by 13% in the median and were mostly too high, most of all in the magnets Fe and FeSn, at 1.7 and 2.6 times the measured."}, "notes": ["BoltzTraP2 interpolated the bands from 638 irreducible k-points. The sums over the Fermi surface are at 300 K, without spin–orbit coupling. The plasma frequency is Drude's, unscreened. All electrons are taken to have one mean free path λ, which isn't calculated. Correlations that make electrons heavier are left out."], "values": {"plasma_frequency_eV": 1.45, "rms_fermi_velocity_1e5_m_per_s": 2.91, "resistivity_times_mean_free_path_1e-16_ohm_m2": 70.1, "lowest_plasma_frequency_eV": 0.63, "highest_plasma_frequency_eV": 2.29, "resistivity_times_mean_free_path_along_best_axis_1e-16_ohm_m2": 29.0, "resistivity_times_mean_free_path_along_worst_axis_1e-16_ohm_m2": 305}, "structure": {"cell": {"a": 3.092, "b": 12.489, "c": 7.13}, "sites": [["Hf", "2a", 0, 0, 0], ["Ti", "4d", 0, 0.1958, 0.4095], ["Ni", "2a", 0, 0, 0.6094], ["Ir", "4e", 0.5, 0.1702, 0.1095], ["Al", "2b", 0.5, 0, 0.3525], ["Al", "4e", 0.5, 0.133, 0.733]], "relaxed_in": "r²SCAN", "starting_structure": "a calculated one from the Open Quantum Materials Database"}, "ground_state": {"method": "r²SCAN", "program": "dft", "energy_above_hull_meV_per_atom": 31, "magnetic_order": "none"}, "notes_on_the_results": {"notes": ["The plasma frequency is 2.29 eV along a, 0.84 along c and 0.63 along b, with a root mean square of 1.45. On their own k-mesh, these sums have 0.15 states per eV and atom at the Fermi level.", "The resistivity times λ is 29.0 × 10⁻¹⁶ Ω m² along a, 196 along c and 305 along b, with a harmonic mean of 70.1."]}, "run_times": {"this_property": ["r²SCAN single point with band energies (9 atoms, 336 k-points, bands at 100 k-points): 28 s on 4 vCPUs (AMD EPYC).", "r²SCAN single point with band energies, 4 runs (9 atoms, 336 k-points): from 18 s (bands at 258 k-points) to 22 s (bands at 638 k-points) on 16 vCPUs (AMD EPYC), summing to 82 s.", "BoltzTraP2, band interpolation and Boltzmann transport, 3 runs (9 atoms): from 4 s (4 bands, 100 irreducible k-points) to 5 s (5 bands, 638 irreducible k-points) on 4 vCPUs (AMD EPYC), summing to 14 s.", "Together these used 25 vCPU-minutes."]}}